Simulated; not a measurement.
{"formula": "CaSc2S4", "space_group": "Pnma", "property": "point defect", "of": {"defect": "Zr on Sc's site", "site": ["Sc", "4c", 0.0857, 0.25, 0.9033]}, "method": {"name": "DD-RSH-CAM supercell at one k-point, with the atoms held where r²SCAN left them after a search in PBEsol, and corrected for its size", "program": "VASP 6.6.1, with our DFT code for the band gap and the permittivities, and pydefect 0.10.1 for the correction", "known_error": "Seventeen donors' levels were 0.19 eV from measured ones on average, but the six deeper than 0.1 eV were 0.4 off and the worst 1.7."}, "notes": ["Charges from +1 to −1 were calculated, in a supercell of 84 atoms whose images lie 11.2 Å apart. There, at one mean-value k-point, away from Γ, VASP relaxed twelve defect structures with PBEsol, and then, with r²SCAN, the best at each charge that the defect held. A relaxation stops, often at its first step in the second functional, once it is predicted to gain under 4 meV more in the first or 8 meV in the second, and that gain is counted. One that runs out of steps may have up to 50 meV left. The size correction (after Kumagai and Oba) uses a static permittivity of 17.9 to 20.0 by axis. Of two sites it is on the one that is lowest at a charge of +1, by 0.08 eV in PBEsol. Its other charges were started only there, and on another site its levels may differ.", "VASP then ran DD-RSH-CAM on four of the defect's structures and on the perfect cell, with the atoms held. Those are the states that were stable in r²SCAN or might become so, with any other spin that lay lowest in PBEsol but that neither of the two could hold, and the hybrid hasn't tested any other charge. The valence-band top is the perfect cell's highest level, moved by r²SCAN's step from its k-point to the true top, and the gap of 2.7 eV is DD-RSH-CAM's by our DFT code. DD-RSH-CAM's share of exact exchange falls from 100% at short range to 15% at long range, which is the inverse of the crystal's electronic permittivity, and is half way between at 0.4 Å.", "Only the nearest neighbours are listed, so longer bonds may be left out.", "The remaining notes are on the crystal's structure and ground state.", "The gap in r²SCAN is typically 20 to 30% too narrow, by our tests."], "caution": "Some of these results are doubtful; see the notes after them.", "structure": {"cell": {"a": 11.541, "b": 3.735, "c": 13.491}, "sites": [["Ca", "4c", 0.2399, 0.25, 0.1668], ["Sc", "4c", 0.0574, 0.25, 0.3879], ["Sc", "4c", 0.0857, 0.25, 0.9033], ["S", "4c", 0.0916, 0.25, 0.5748], ["S", "4c", 0.298, 0.25, 0.831], ["S", "4c", 0.3747, 0.25, 0.533], ["S", "4c", 0.4668, 0.25, 0.285]], "relaxed_in": "r²SCAN", "starting_structure": "a measured one from the Crystallography Open Database"}, "values": {"host_band_gap_eV": 2.67, "stable_charges": [1, 0], "transition_levels": [{"charges": "+1/0", "above_valence_band_eV": 2.33, "below_conduction_band_eV": 0.35}]}, "ground_state": {"method": "r²SCAN", "program": "our DFT code", "energy_above_hull_meV_per_atom": 0, "magnetic_order": "none"}, "notes_on_the_results": {"notes": ["As the Fermi level rises through the gap, the defect's charge goes from +1 to 0. (+1/0) lies 2.33 eV above the valence-band top and 0.35 eV below the conduction-band bottom. No negative state was found to be stable in the gap (though the crossing (0/−1) lies only 0.27 eV inside the conduction band).", "Counting from the valence-band top, the study from r²SCAN's energies, in HSE06's gap of 2.3 eV, has (+1/0) at 1.99 eV. That puts (+1/0) 0.28 eV below HSE06's conduction-band bottom.", "At a charge of +1, it has 6 S at 2.51 to 2.62 Å, where Sc had 6 S at 2.53 to 2.64 Å. At a charge of 0, with one unpaired electron and 60% of the atoms' spin on one Zr, it has 6 S at 2.55 to 2.64 Å, where Sc had 6 S at 2.53 to 2.64 Å.", "Where Zr has a partly filled d or f shell, its levels are less sure, since its structures and spins come from semilocal functionals, and a hybrid too can misplace such a shell. At a charge of −1 the extra electrons spread widely from each of the search's usual starting structures that settled in PBEsol, whose conduction band lies too low. So four distorted starting structures were relaxed again at a k-point where that band lies 0.36 eV higher. None gave a settled structure with those electrons localised in the gap. A DX centre isn't ruled out."]}, "run_times": {"this_property": ["Our DFT code, r²SCAN DFPT permittivity and Born charges with their ground state (28 atoms, 24 k-points, further k-points of its own for the field's response): 79 s on 16 vCPUs (AMD EPYC).", "Our DFT code, RPA@r²SCAN dielectric matrix at one q-point with its ground state (28 atoms, 3 k-points, 2,426 empty bands, 100 eV screening cutoff): 5.0 min on 16 vCPUs (Intel Xeon).", "Our DFT code, DD-RSH-CAM single point (28 atoms, 24 k-points): 3.1 min on 32 vCPUs (AMD EPYC).", "Our DFT code, DD-RSH-CAM's screened stand-in single point with band energies (28 atoms, 24 k-points, bands at 2 k-points): 4.2 min on 32 vCPUs (AMD EPYC).", "Our DFT code, r²SCAN single point (28 atoms, 20 k-points): 19 s on 4 vCPUs (Intel Xeon 6975P-C).", "Our DFT code, HSE06 single point with band energies (28 atoms, 24 k-points, bands at 2 k-points): 3.5 min on 32 vCPUs (AMD EPYC).", "Our DFT code, r²SCAN single point with band energies (28 atoms, 48 k-points, bands at 4 k-points): 11 s on 16 vCPUs (AMD EPYC).", "Our DFT code, r²SCAN DFPT Γ-point phonons, permittivity and Born charges with their ground state (28 atoms, 24 k-points, further k-points of its own for the field's response): 3.0 min on 16 vCPUs (AMD EPYC).", "pydefect, finite-size charge corrections, 21 runs: 2 to 4 s each on 4 vCPUs, summing to 49 s.", "Its runs, timed or not, include those on the perfect crystal, and the semilocal search for the defect's structures."]}}